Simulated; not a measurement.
{"formula": "CH6O8P2Pu", "space_group": "P2_1/c", "property": "electric field gradients and quadrupole couplings", "method": {"name": "r²SCAN+rVV10", "program": "dft", "known_error": "In our tests on 74 crystals, none a known magnet or with a U, 83 quadrupole couplings lay typically 10% from the measured ones, but small ones can be far off, and in four salts with nearly degenerate d orbitals Fe's Mössbauer splittings were mostly 1.6 to 3 times too large."}, "notes": ["The gradients are for atoms at rest. Vzz is the tensor's principal value of largest size. A coupling is the size of eQVzz/h, for the isotope's tabulated quadrupole moment Q (Stone, IAEA, INDC(NDS)-0833, 2021). A site's number counts its element's sites in the structure's order.", "Spin–orbit coupling is left out, which can move the gradients at and beside Pu. In our tests it moved some heavy elements' by next to nothing, and Bi's in Bi₂Se₃ by over half.", "The gradients are those of the magnetic state, whose order, uneven filling of the orbitals or slight distortion can give a site a gradient or an asymmetry that the structure's symmetry forbids. Where it makes a site's atoms differ, the largest is given. An NQR line leaves out the hyperfine field of that order, which would split it.", "Our tests had no ²H. Where water or a CH₃, NH₃ or NH₄ group turns, a measured coupling is an average, and can be far smaller.", "The remaining notes are on the crystal's structure and ground state.", "A partly filled 5f shell has several states in r²SCAN, and a calculation can end in one that is up to 0.1 eV per atom above the lowest, with another gap and another ranking of the magnetic orders.", "r²SCAN puts the filled 5f levels of plutonium too high and the empty ones too low, so the real gap may be much wider than r²SCAN's, as it was by 1.5 to 2 eV in our tests of three dioxides.", "r²SCAN+rVV10 can choose the wrong magnetic order, or give one to a crystal that really has none."], "caution": "Some of these results are doubtful; see the notes after them.", "values": {"sites": {"Pu": {"Vzz_1e21_V_per_m2": null}, "H1": {"Vzz_1e21_V_per_m2": 3.97, "asymmetry": 0.11, "isotope": "2H", "quadrupole_coupling_size_MHz": 0.275, "highest_NQR_line_MHz": 0.213}, "H2": {"Vzz_1e21_V_per_m2": 3.4, "asymmetry": 0.13, "isotope": "2H", "quadrupole_coupling_size_MHz": 0.235, "highest_NQR_line_MHz": 0.184}, "H3": {"Vzz_1e21_V_per_m2": 3.5, "asymmetry": 0.11, "isotope": "2H", "quadrupole_coupling_size_MHz": 0.242, "highest_NQR_line_MHz": 0.188}, "H4": {"Vzz_1e21_V_per_m2": 4.05, "asymmetry": 0.09, "isotope": "2H", "quadrupole_coupling_size_MHz": 0.28, "highest_NQR_line_MHz": 0.216}, "H5": {"Vzz_1e21_V_per_m2": 2.77, "asymmetry": 0.01, "isotope": "2H", "quadrupole_coupling_size_MHz": 0.192, "highest_NQR_line_MHz": 0.144}, "H6": {"Vzz_1e21_V_per_m2": 2.78, "asymmetry": 0.02, "isotope": "2H", "quadrupole_coupling_size_MHz": 0.192, "highest_NQR_line_MHz": 0.145}, "C": {"Vzz_1e21_V_per_m2": -0.34, "asymmetry": 0.27}, "P1": {"Vzz_1e21_V_per_m2": -1.45, "asymmetry": 0.69}, "P2": {"Vzz_1e21_V_per_m2": -1.39, "asymmetry": 0.72}, "O1": {"Vzz_1e21_V_per_m2": 8.13, "asymmetry": 0.29, "Vzz_axis": "towards a neighbouring P", "isotope": "17O", "quadrupole_coupling_size_MHz": 5.03, "highest_NQR_line_MHz": 1.49}, "O2": {"Vzz_1e21_V_per_m2": -13.3, "asymmetry": 0.85, "Vzz_axis": "at 86° to the line to its nearest atom, an H", "isotope": "17O", "quadrupole_coupling_size_MHz": 8.23, "highest_NQR_line_MHz": 2.23}, "O3": {"Vzz_1e21_V_per_m2": 8.16, "asymmetry": 0.13, "Vzz_axis": "towards a neighbouring P", "isotope": "17O", "quadrupole_coupling_size_MHz": 5.05, "highest_NQR_line_MHz": 1.51}, "O4": {"Vzz_1e21_V_per_m2": 8.3, "asymmetry": 0.37, "Vzz_axis": "towards a neighbouring P", "isotope": "17O", "quadrupole_coupling_size_MHz": 5.14, "highest_NQR_line_MHz": 1.5}, "O5": {"Vzz_1e21_V_per_m2": 8.57, "asymmetry": 0.25, "Vzz_axis": "towards a neighbouring P", "isotope": "17O", "quadrupole_coupling_size_MHz": 5.3, "highest_NQR_line_MHz": 1.57}, "O6": {"Vzz_1e21_V_per_m2": -12.1, "asymmetry": 0.95, "Vzz_axis": "at 88° to the line to its nearest atom, an H", "isotope": "17O", "quadrupole_coupling_size_MHz": 7.51, "highest_NQR_line_MHz": 2.0}, "O7": {"Vzz_1e21_V_per_m2": 8.34, "asymmetry": 0.11, "Vzz_axis": "towards a neighbouring P", "isotope": "17O", "quadrupole_coupling_size_MHz": 5.16, "highest_NQR_line_MHz": 1.54}, "O8": {"Vzz_1e21_V_per_m2": 8.62, "asymmetry": 0.07, "Vzz_axis": "towards a neighbouring P", "isotope": "17O", "quadrupole_coupling_size_MHz": 5.33, "highest_NQR_line_MHz": 1.6}}}, "structure": {"cell": {"a": 5.131, "b": 8.198, "c": 17.078, "beta": 104.67}, "sites": [["Pu", "4e", 0.2275, 0.169, 0.3709], ["H", "4e", 0.0775, -0.019, 0.8434], ["H", "4e", 0.2003, -0.0175, 0.9382], ["H", "4e", 0.2205, 0.7253, 0.5198], ["H", "4e", 0.3038, 0.5721, 0.5694], ["H", "4e", 0.3404, 0.1433, 0.1576], ["H", "4e", 0.396, 0.7234, 0.3817], ["C", "4e", 0.4445, 0.2543, 0.1477], ["P", "4e", 0.224, 0.1123, 0.578], ["P", "4e", 0.3924, 0.6616, 0.7551], ["O", "4e", 0.0235, 0.5718, 0.8915], ["O", "4e", 0.0777, 0.0392, 0.8929], ["O", "4e", 0.1626, 0.7202, 0.2177], ["O", "4e", 0.1441, 0.296, 0.9973], ["O", "4e", 0.2814, 0.4933, 0.7682], ["O", "4e", 0.3609, 0.6411, 0.5306], ["O", "4e", 0.3875, 0.5415, 0.0718], ["O", "4e", 0.4085, 0.1485, 0.7976]], "relaxed_in": "r²SCAN+rVV10", "starting_structure": "a measured one from the Crystallography Open Database"}, "ground_state": {"method": "r²SCAN+rVV10", "program": "dft", "energy_above_hull_meV_per_atom": 68, "magnetic_order": "ferromagnetic", "kind_of_order_is_decided_in_this_method": false}, "notes_on_the_results": {"notes": ["In 10²¹ V/m², Vzz comes out as −30.1 (asymmetry 0.53) at Pu. That isn't given as a value, since the f shell may be partly filled, and this calculation can't be relied on for which of its orbitals are filled.", "By Löwdin's projections, O2's p orbital along the axis of Vzz holds 1.89 electrons, and the two across it 1.56 each on average; O6's p orbital along the axis of Vzz holds 1.87 electrons, and the two across it 1.57 each on average; O8's p orbital along the axis of Vzz holds 1.53 electrons, and the two across it 1.76 each on average. These counts move charge from anions to cations, so they compare only between sites with like neighbours, and to about 0.03 electron. In our tests such counts followed large changes of a gradient, but not always those of about 10%.", "Where the asymmetry is near 1, Vzz's sign and axis say little.", "The remaining notes are on the crystal's structure and ground state.", "The ground state's moments on plutonium are the spins alone, without the orbital moments that spin–orbit coupling brings. The real moments on plutonium, and their order, may be quite different, or they may vanish.", "The magnetic order is undecided, since the lowest states are too close to rank with confidence."]}, "run_times": {"this_property": ["r²SCAN+rVV10 single point with electric field gradients (72 atoms, 64 k-points, spin-polarised): 4.5 min on 16 vCPUs (AMD EPYC).", "r²SCAN+rVV10 single point (72 atoms, 64 k-points, spin-polarised): 5.6 min on 16 vCPUs (AMD EPYC).", "Together these used 2.7 vCPU-hours."]}}